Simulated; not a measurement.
{"material": "ScCo on Ge(001)", "family": "metallic compounds on silicon and germanium", "design": {"semiconductor": "Ge", "face": "(001)", "contact": "ScCo"}, "name": "ScCo on Ge(001)", "semiconductor": "Ge", "semiconductor_face": "(001)", "contact": "ScCo", "contact_structure": "relaxed from COD 1523971", "contact_space_group": "Pm-3m", "spin": "none, so any magnetic order is left out", "terminating_element": null, "segregated_element": null, "method": "Periodic cells of alternating semiconductor and contact, each with two interfaces and its own orientation of the contact, which takes the strain. The learned potential PET-MAD chose each cell's endings and arrangement. Our DFT code then relaxed all but the semiconductor's middle in r²SCAN (PAW, 480 eV). A barrier joins r²SCAN's Fermi level to the bulk's HSE06 band edges through the electrostatic potential in that middle, with spin–orbit coupling in the valence edge. It and the interface energy are means of the cell's two interfaces. The interface energy is against the bulk semiconductor and the strained contact, whose strain energy is the learned potential's, at the chemical potentials given, which are in the middle of any range that is left free, and against the pure element for any added atoms. That with no reservoir has each cell at the potentials that favour it least, of those that the two crystals allow. A relaxation has settled once its forces are under 0.12 eV/Å and the next step promises under 0.03 eV, or once they are under 0.35 eV/Å and two steps have gained under 0.03 eV.", "check_against_measurements": {"summary": "This method failed its comparison with measurements on such contacts. Against published barriers of 12 compound contacts on Si and Ge, half of them sputtered nitrides and most with one reading, it was 0.30 eV off (root mean square). The difference between two contacts was 0.36 eV off, which is worse than the 0.26 eV of predicting none, and had the right sign in only 7 of 18 pairs that differ by 0.2 eV or more. Three of the nitrides, including the worst miss, had an amorphous layer at the interface, which the calculation lacks, but it fails without them too. SiGe and interface energies are unchecked. So these values are this method's, and aren't known to be a real contact's.", "properties": {}}, "known_limit": "In the comparison with measurements, six of the seven contacts on Ge whose electron barriers were calculated under 0.35 eV measure 0.49 to 0.60 eV. So a low calculated electron barrier on Ge, or a high one for holes, is probably not a real contact's.", "notes": ["every interface is clean and at 0 K; the search lets the outer 3 to 4 Å of each crystal mix, which for a reactive metal can take up most or all of the contact, as that may be only 11 Å thick", "the search is short and can miss the lowest arrangement, and the barriers have no image lowering or band bending", "the k-mesh is shifted to leave out the zone's centre, so states at a band's very edge aren't sampled; a negative barrier means that the Fermi level lies in the band, and its size is rough", "VASP supplied the band edges' small steps from the k-mesh to the true extrema, and the spin–orbit shift"], "caution": "Some of these results are doubtful; see the notes after them.", "electron_barrier_eV": 0.33, "hole_barrier_eV": 0.32, "hse06_band_gap_eV": 0.65, "interface_energy_J_per_m2": 0.03, "interface_energy_with_no_reservoir_J_per_m2": 0.29, "values_are": "means over the cells", "cells_without_a_result": 0, "barrier_standard_error_eV": 0.07, "barrier_standard_error_is": "from the difference between a cell's two interfaces", "chemical_potentials_against_the_elements_eV": {"Ge": 0.0, "Sc": -0.32, "Co": -0.32}, "cells": [{"contact_face": "(110)", "contact_strains_percent": [1.1, -4.7], "area_angstrom2": 80.5, "formula": "Co40Ge81Sc45", "electron_barrier_eV": 0.28, "hole_barrier_eV": 0.38, "interface_energy_J_per_m2": 0.1, "rough_electron_barriers_at_the_semiconductors_upper_and_lower_faces_from_the_field_in_its_middle_eV": [0.12, 0.44], "depth_of_the_deepest_atom_whose_bonding_differs_from_the_bulks_angstrom": 4.3, "k_mesh": [4, 4, 1], "largest_force_eV_per_angstrom": 0.065, "relaxation_settled": true, "thickest_mixed_layer_angstrom": 3.5, "contact_atoms": 85, "contact_atoms_over_3.6_angstrom_from_the_semiconductors": 38, "structure_from_the_learned_potential": {"lattice_angstrom": [[4.013, 8.027, 0.0], [-8.027, 4.013, 0.0], [4.389, 0.049, 38.016]], "species": ["Sc", "Sc", "Sc", "Co", "Co", "Sc", "Co", "Sc", "Co", "Sc", "Co", "Co", "Ge", "Ge", "Sc", "Ge", "Ge", "Ge", "Sc", "Sc", "Co", "Co", "Co", "Sc", "Co", "Ge", "Ge", "Sc", "Sc", "Sc", "Ge", "Ge", "Ge", "Ge", "Ge", "Ge", "Ge", "Ge", "Ge", "Ge", "Ge", "Ge", "Ge", "Ge", "Ge", "Ge", "Ge", "Ge", "Ge", "Ge", "Ge", "Ge", "Ge", "Ge", "Ge", "Ge", "Ge", "Ge", "Ge", "Ge", "Ge", "Ge", "Ge", "Ge", "Ge", "Ge", "Ge", "Ge", "Ge", "Ge", "Ge", "Ge", "Ge", "Ge", "Ge", "Ge", "Ge", "Ge", "Ge", "Ge", "Ge", "Ge", "Ge", "Ge", "Ge", "Ge", "Ge", "Ge", "Ge", "Ge", "Ge", "Ge", "Ge", "Ge", "Ge", "Ge", "Ge", "Sc", "Ge", "Sc", "Ge", "Sc", "Ge", "Ge", "Co", "Co", "Co", "Co", "Sc", "Sc", "Sc", "Sc", "Sc", "Co", "Ge", "Ge", "Co", "Ge", "Co", "Co", "Sc", "Sc", "Co", "Co", "Co", "Sc", "Co", "Sc", "Sc", "Sc", "Co", "Co", "Co", "Co", "Co", "Co", "Sc", "Sc", "Sc", "Sc", "Sc", "Sc", "Co", "Co", "Co", "Co", "Co", "Co", "Sc", "Sc", "Sc", "Sc", "Sc", "Sc", "Co", "Co", "Co", "Co", "Co", "Co", "Sc", "Sc", "Sc", "Sc", "Sc", "Sc"], "cartesian_positions_angstrom": [[-5.573, 3.422, -15.342], [-3.448, 7.488, -15.304], [-0.288, 0.788, -15.258], [-3.228, 4.703, -15.285], [-5.92, 6.083, -15.213], [1.922, 4.842, -15.093], [-1.208, 8.748, -15.169], [-0.94, 5.946, -15.058], [1.386, 7.374, -15.126], [-2.982, 1.945, -14.971], [-0.482, 3.441, -14.911], [-3.842, 10.162, -14.9], [-0.086, 7.857, -13.226], [-2.201, 3.952, -13.207], [-4.463, 5.501, -13.213], [1.151, 3.054, -13.169], [-6.949, 4.358, -12.989], [-4.102, 8.444, -12.862], [2.566, 7.284, -12.753], [-1.804, 9.864, -12.651], [-0.83, 1.913, -12.71], [-2.176, 6.793, -12.41], [-3.157, 1.868, -12.185], [-0.089, 5.23, -11.91], [-5.758, 8.124, -11.215], [-4.003, 10.041, -10.869], [-4.09, 6.511, -10.8], [-6.845, 5.816, -10.632], [-3.862, 3.686, -10.565], [-0.012, 8.259, -10.462], [-1.604, 1.903, -10.362], [1.724, 6.125, -9.991], [-1.849, 6.169, -9.956], [-1.943, 10.037, -9.643], [1.987, 3.887, -8.787], [-1.89, 3.952, -8.659], [2.094, 8.129, -8.524], [-5.996, 4.229, -8.524], [-1.983, 8.006, -8.283], [0.075, 3.991, -7.191], [-3.956, 4.027, -7.151], [-4.132, 8.01, -7.137], [-7.965, 4.0, -7.074], [0.091, 8.054, -7.006], [0.011, 10.086, -5.664], [-4.013, 6.018, -5.696], [-4.026, 10.004, -5.684], [-0.003, 2.017, -5.691], [0.015, 5.977, -5.691], [2.007, 6.02, -4.257], [-2.007, 2.007, -4.257], [-2.007, 6.02, -4.257], [-2.007, 10.033, -4.257], [-6.02, 6.02, -4.257], [2.007, 8.027, -2.838], [-2.007, 4.013, -2.838], [-2.007, 8.027, -2.838], [-6.02, 4.013, -2.838], [-6.02, 8.027, -2.838], [-4.013, 8.027, -1.419], [0.0, 0.0, -1.419], [0.0, 4.013, -1.419], [0.0, 8.027, -1.419], [-4.013, 4.013, -1.419], [-4.013, 10.033, 0.0], [0.0, 2.007, 0.0], [0.0, 6.02, 0.0], [0.0, 10.033, 0.0], [-4.013, 6.02, 0.0], [-2.007, 6.02, 1.419], [-2.007, 10.033, 1.419], [-6.02, 6.02, 1.419], [2.007, 6.02, 1.419], [-2.007, 2.007, 1.419], [-2.007, 8.027, 2.838], [-6.02, 4.013, 2.838], [-6.02, 8.027, 2.838], [2.007, 8.027, 2.838], [-2.007, 4.013, 2.838], [0.0, 4.013, 4.257], [0.0, 8.027, 4.257], [-4.013, 4.013, 4.257], [-4.013, 8.027, 4.257], [0.0, 0.0, 4.257], [0.07, 6.046, 5.684], [-0.08, 10.013, 5.669], [-4.017, 6.034, 5.663], [-3.979, 10.033, 5.767], [-0.019, 1.985, 5.669], [-2.092, 1.776, 7.053], [-1.991, 6.204, 7.032], [-6.01, 5.899, 7.075], [2.052, 6.144, 7.231], [-1.981, 9.958, 7.279], [-1.988, 4.028, 8.193], [1.974, 3.937, 8.51], [-6.134, 3.979, 8.736], [-0.099, 2.207, 9.006], [-1.803, 7.97, 8.927], [-0.059, 5.695, 9.131], [2.003, 7.952, 9.159], [-3.807, 2.156, 9.337], [-4.21, 7.638, 9.942], [-3.557, 4.863, 9.869], [-7.916, 3.982, 10.193], [-0.031, 7.818, 10.494], [-1.461, 3.943, 10.586], [1.099, 3.794, 10.837], [-2.717, 9.89, 10.992], [-5.722, 5.34, 11.234], [2.324, 6.118, 11.223], [-1.592, 1.534, 11.614], [-2.594, 6.593, 11.874], [-3.55, 3.621, 11.861], [-0.19, 5.518, 11.97], [-0.292, 9.472, 12.08], [-4.728, 8.051, 12.13], [-7.661, 3.926, 12.571], [-5.61, 3.114, 13.222], [1.234, 4.83, 13.793], [-1.254, 3.592, 13.801], [0.825, 7.515, 13.889], [-1.476, 6.13, 14.131], [-3.42, 2.158, 14.073], [-0.989, 0.916, 14.13], [-3.904, 4.824, 14.122], [-4.196, 7.37, 14.194], [-6.593, 6.229, 14.056], [-4.567, 9.942, 14.168], [-1.926, 8.708, 14.178], [-2.51, 4.101, 16.209], [-0.494, 8.113, 16.218], [-5.234, 5.459, 16.27], [-3.215, 9.402, 16.316], [0.125, 2.758, 16.172], [2.149, 6.785, 16.216], [-4.891, 2.772, 16.193], [-2.845, 6.743, 16.362], [-7.551, 4.088, 16.148], [-5.55, 8.07, 16.34], [-2.2, 1.475, 16.266], [-0.138, 5.432, 16.174], [-3.546, 2.117, 18.445], [-1.511, 6.106, 18.444], [-6.222, 3.427, 18.416], [-4.208, 7.436, 18.515], [-0.843, 0.738, 18.419], [1.154, 4.764, 18.441], [-1.844, 8.812, 18.467], [-3.889, 4.757, 18.463], [-4.531, 10.116, 18.468], [-6.578, 6.062, 18.445], [0.823, 7.449, 18.409], [-1.178, 3.462, 18.412], [-0.519, 8.128, 20.649], [-2.53, 4.14, 20.625], [-3.184, 9.446, 20.74], [-5.259, 5.419, 20.671], [2.177, 6.744, 20.646], [0.159, 2.741, 20.645], [-2.844, 6.834, 20.66], [-4.858, 2.765, 20.668], [-5.547, 8.047, 20.68], [-7.562, 4.069, 20.673], [-0.167, 5.474, 20.572], [-2.188, 1.453, 20.58]]}, "structure_relaxed_in_r2scan": {"lattice_angstrom": [[4.013, 8.027, 0.0], [-8.027, 4.013, 0.0], [4.392, 0.07, 37.941]], "species": ["Sc", "Sc", "Sc", "Co", "Co", "Sc", "Co", "Sc", "Co", "Sc", "Co", "Co", "Ge", "Ge", "Sc", "Ge", "Ge", "Ge", "Sc", "Sc", "Co", "Co", "Co", "Sc", "Co", "Ge", "Ge", "Sc", "Sc", "Sc", "Ge", "Ge", "Ge", "Ge", "Ge", "Ge", "Ge", "Ge", "Ge", "Ge", "Ge", "Ge", "Ge", "Ge", "Ge", "Ge", "Ge", "Ge", "Ge", "Ge", "Ge", "Ge", "Ge", "Ge", "Ge", "Ge", "Ge", "Ge", "Ge", "Ge", "Ge", "Ge", "Ge", "Ge", "Ge", "Ge", "Ge", "Ge", "Ge", "Ge", "Ge", "Ge", "Ge", "Ge", "Ge", "Ge", "Ge", "Ge", "Ge", "Ge", "Ge", "Ge", "Ge", "Ge", "Ge", "Ge", "Ge", "Ge", "Ge", "Ge", "Ge", "Ge", "Ge", "Ge", "Ge", "Ge", "Ge", "Sc", "Ge", "Sc", "Ge", "Sc", "Ge", "Ge", "Co", "Co", "Co", "Co", "Sc", "Sc", "Sc", "Sc", "Sc", "Co", "Ge", "Ge", "Co", "Ge", "Co", "Co", "Sc", "Sc", "Co", "Co", "Co", "Sc", "Co", "Sc", "Sc", "Sc", "Co", "Co", "Co", "Co", "Co", "Co", "Sc", "Sc", "Sc", "Sc", "Sc", "Sc", "Co", "Co", "Co", "Co", "Co", "Co", "Sc", "Sc", "Sc", "Sc", "Sc", "Sc", "Co", "Co", "Co", "Co", "Co", "Co", "Sc", "Sc", "Sc", "Sc", "Sc", "Sc"], "cartesian_positions_angstrom": [[-5.562, 3.412, -15.299], [-3.433, 7.463, -15.262], [-0.292, 0.754, -15.198], [-3.235, 4.717, -15.23], [-5.937, 6.07, -15.182], [1.923, 4.818, -15.035], [-1.194, 8.763, -15.161], [-0.922, 5.951, -15.024], [1.387, 7.369, -15.091], [-2.969, 1.945, -14.88], [-0.477, 3.422, -14.906], [-3.839, 10.112, -14.968], [-0.122, 7.842, -13.193], [-2.184, 3.984, -13.153], [-4.498, 5.472, -13.181], [1.157, 3.045, -13.137], [-6.979, 4.359, -12.904], [-4.036, 8.381, -12.817], [2.532, 7.27, -12.718], [-1.807, 9.878, -12.652], [-0.836, 1.943, -12.688], [-2.189, 6.635, -12.375], [-3.198, 1.91, -12.178], [-0.078, 5.202, -11.877], [-5.723, 8.15, -11.201], [-4.014, 9.993, -10.866], [-4.13, 6.484, -10.753], [-6.86, 5.865, -10.602], [-3.942, 3.692, -10.511], [-0.028, 8.262, -10.448], [-1.646, 1.928, -10.344], [1.679, 6.098, -9.962], [-1.879, 6.161, -9.939], [-1.987, 10.004, -9.626], [1.983, 3.866, -8.751], [-1.888, 3.955, -8.653], [2.127, 8.12, -8.55], [-6.02, 4.205, -8.519], [-1.989, 7.984, -8.262], [0.069, 4.015, -7.168], [-3.968, 4.028, -7.157], [-4.137, 8.018, -7.122], [-7.966, 4.009, -7.048], [0.11, 8.054, -7.028], [0.015, 10.079, -5.674], [-4.016, 6.021, -5.695], [-4.026, 10.008, -5.671], [-0.006, 2.034, -5.682], [0.017, 6.0, -5.684], [2.007, 6.02, -4.257], [-2.007, 2.007, -4.257], [-2.007, 6.02, -4.257], [-2.007, 10.033, -4.257], [-6.02, 6.02, -4.257], [2.007, 8.027, -2.838], [-2.007, 4.013, -2.838], [-2.007, 8.027, -2.838], [-6.02, 4.013, -2.838], [-6.02, 8.027, -2.838], [-4.013, 8.027, -1.419], [0.0, 0.0, -1.419], [0.0, 4.013, -1.419], [0.0, 8.027, -1.419], [-4.013, 4.013, -1.419], [-4.013, 10.033, 0.0], [0.0, 2.007, 0.0], [0.0, 6.02, 0.0], [0.0, 10.033, 0.0], [-4.013, 6.02, 0.0], [-2.007, 6.02, 1.419], [-2.007, 10.033, 1.419], [-6.02, 6.02, 1.419], [2.007, 6.02, 1.419], [-2.007, 2.007, 1.419], [-2.007, 8.027, 2.838], [-6.02, 4.013, 2.838], [-6.02, 8.027, 2.838], [2.007, 8.027, 2.838], [-2.007, 4.013, 2.838], [0.0, 4.013, 4.257], [0.0, 8.027, 4.257], [-4.013, 4.013, 4.257], [-4.013, 8.027, 4.257], [0.0, 0.0, 4.257], [0.062, 6.042, 5.674], [-0.088, 10.015, 5.659], [-4.022, 6.032, 5.663], [-4.01, 10.022, 5.73], [0.007, 1.98, 5.686], [-2.1, 1.747, 7.026], [-1.989, 6.197, 7.022], [-5.988, 5.868, 7.127], [2.04, 6.138, 7.22], [-2.023, 9.963, 7.224], [-1.976, 4.005, 8.17], [2.017, 3.936, 8.532], [-6.237, 3.904, 8.726], [-0.097, 2.181, 9.037], [-1.764, 8.005, 8.889], [-0.072, 5.684, 9.156], [1.96, 7.971, 9.154], [-3.766, 2.29, 9.399], [-4.159, 7.77, 9.944], [-3.266, 4.944, 9.975], [-8.005, 3.96, 10.205], [-0.018, 7.833, 10.46], [-1.316, 3.866, 10.634], [1.159, 3.811, 10.838], [-2.672, 9.997, 10.976], [-5.559, 5.291, 11.158], [2.322, 6.17, 11.274], [-1.654, 1.499, 11.695], [-2.481, 6.744, 11.856], [-3.554, 3.583, 11.854], [-0.177, 5.463, 12.015], [-0.329, 9.438, 12.102], [-4.665, 8.117, 12.134], [-7.581, 4.049, 12.522], [-5.594, 3.186, 13.231], [1.267, 4.844, 13.815], [-1.228, 3.532, 13.853], [0.792, 7.496, 13.921], [-1.46, 6.123, 14.111], [-3.433, 2.138, 14.086], [-0.983, 0.841, 14.124], [-3.84, 4.852, 14.069], [-4.177, 7.403, 14.195], [-6.536, 6.233, 13.987], [-4.518, 10.048, 14.131], [-1.925, 8.747, 14.201], [-2.5, 4.108, 16.202], [-0.495, 8.121, 16.242], [-5.197, 5.484, 16.229], [-3.217, 9.422, 16.307], [0.143, 2.767, 16.145], [2.163, 6.803, 16.2], [-4.886, 2.805, 16.184], [-2.839, 6.752, 16.336], [-7.528, 4.122, 16.13], [-5.54, 8.099, 16.29], [-2.201, 1.469, 16.25], [-0.135, 5.437, 16.184], [-3.542, 2.121, 18.419], [-1.506, 6.112, 18.428], [-6.214, 3.439, 18.409], [-4.206, 7.448, 18.48], [-0.835, 0.75, 18.397], [1.164, 4.771, 18.422], [-1.842, 8.812, 18.448], [-3.875, 4.771, 18.444], [-4.527, 10.129, 18.445], [-6.56, 6.086, 18.415], [0.836, 7.458, 18.403], [-1.171, 3.457, 18.39], [-0.516, 8.137, 20.639], [-2.524, 4.152, 20.608], [-3.186, 9.455, 20.711], [-5.241, 5.442, 20.646], [2.191, 6.759, 20.621], [0.169, 2.752, 20.611], [-2.851, 6.841, 20.635], [-4.858, 2.772, 20.644], [-5.545, 8.065, 20.66], [-7.548, 4.094, 20.646], [-0.165, 5.477, 20.55], [-2.183, 1.467, 20.555]]}}, {"contact_face": "(100)", "contact_strains_percent": [-4.7, -4.7], "area_angstrom2": 80.5, "formula": "Co36Ge85Sc45", "electron_barrier_eV": 0.32, "hole_barrier_eV": 0.33, "interface_energy_J_per_m2": -0.11, "rough_electron_barriers_at_the_semiconductors_upper_and_lower_faces_from_the_field_in_its_middle_eV": [0.39, 0.26], "depth_of_the_deepest_atom_whose_bonding_differs_from_the_bulks_angstrom": 4.3, "k_mesh": [4, 4, 1], "largest_force_eV_per_angstrom": 0.075, "relaxation_settled": true, "thickest_mixed_layer_angstrom": 3.6, "contact_atoms": 81, "contact_atoms_over_3.6_angstrom_from_the_semiconductors": 40, "structure_from_the_learned_potential": {"lattice_angstrom": [[4.013, 8.027, 0.0], [-8.027, 4.013, 0.0], [-2.186, -2.103, 38.704]], "species": ["Sc", "Sc", "Sc", "Sc", "Sc", "Sc", "Sc", "Sc", "Sc", "Co", "Co", "Co", "Co", "Co", "Co", "Co", "Co", "Co", "Ge", "Ge", "Ge", "Sc", "Sc", "Sc", "Sc", "Sc", "Sc", "Ge", "Sc", "Ge", "Ge", "Sc", "Sc", "Ge", "Ge", "Ge", "Ge", "Ge", "Ge", "Ge", "Ge", "Ge", "Ge", "Ge", "Ge", "Ge", "Ge", "Ge", "Ge", "Ge", "Ge", "Ge", "Ge", "Ge", "Ge", "Ge", "Ge", "Ge", "Ge", "Ge", "Ge", "Ge", "Ge", "Ge", "Ge", "Ge", "Ge", "Ge", "Ge", "Ge", "Ge", "Ge", "Ge", "Ge", "Ge", "Ge", "Ge", "Ge", "Ge", "Ge", "Ge", "Ge", "Ge", "Ge", "Ge", "Ge", "Ge", "Ge", "Ge", "Ge", "Ge", "Ge", "Ge", "Ge", "Ge", "Ge", "Ge", "Ge", "Ge", "Ge", "Ge", "Ge", "Ge", "Sc", "Ge", "Ge", "Sc", "Ge", "Ge", "Ge", "Ge", "Ge", "Sc", "Sc", "Sc", "Sc", "Sc", "Sc", "Sc", "Ge", "Ge", "Co", "Co", "Co", "Co", "Co", "Co", "Co", "Co", "Co", "Sc", "Sc", "Sc", "Sc", "Sc", "Sc", "Sc", "Sc", "Sc", "Co", "Co", "Co", "Co", "Co", "Co", "Co", "Co", "Co", "Sc", "Sc", "Sc", "Sc", "Sc", "Sc", "Sc", "Sc", "Sc", "Co", "Co", "Co", "Co", "Co", "Co", "Co", "Co", "Co"], "cartesian_positions_angstrom": [[-3.629, 11.595, -16.225], [-0.937, 3.605, -16.216], [1.697, 8.939, -16.192], [-0.974, 10.272, -16.179], [0.386, 6.252, -16.142], [-6.262, 6.288, -16.087], [-2.316, 7.575, -16.073], [-3.623, 4.952, -16.038], [-4.977, 8.881, -16.007], [-0.317, 1.546, -14.655], [2.396, 6.973, -14.537], [-2.966, 2.867, -14.552], [-5.668, 4.259, -14.512], [-3.043, 9.618, -14.524], [-0.249, 8.293, -14.479], [-1.516, 5.529, -14.369], [1.046, 4.35, -14.23], [-4.307, 6.881, -14.104], [-0.969, 3.45, -13.371], [-3.683, 11.694, -13.312], [0.5, 6.441, -13.193], [-1.24, 10.278, -13.009], [1.863, 9.028, -12.842], [-6.499, 6.14, -12.843], [-2.109, 7.434, -12.845], [-3.459, 4.61, -12.729], [-4.882, 9.268, -12.617], [-4.275, 6.876, -11.316], [-0.018, 4.518, -11.069], [-2.458, 9.353, -10.649], [-4.188, 2.74, -10.597], [-3.83, 11.801, -10.437], [-0.024, 7.917, -10.401], [-2.146, 5.968, -10.158], [-1.847, 1.846, -10.066], [2.048, 6.034, -10.02], [-6.284, 6.23, -10.028], [-1.946, 3.946, -8.654], [-5.805, 4.021, -8.736], [-2.15, 7.92, -8.596], [1.958, 4.107, -8.478], [2.056, 7.985, -8.402], [-7.87, 3.996, -7.131], [-0.066, 8.027, -7.123], [-0.029, 4.045, -7.081], [-3.942, 4.049, -7.165], [-4.059, 8.005, -7.08], [-0.004, 10.063, -5.715], [-4.003, 6.002, -5.673], [-3.998, 10.029, -5.685], [0.002, 2.009, -5.693], [-0.015, 6.033, -5.668], [2.007, 6.02, -4.257], [-2.007, 2.007, -4.257], [-2.007, 6.02, -4.257], [-2.007, 10.033, -4.257], [-6.02, 6.02, -4.257], [2.007, 8.027, -2.838], [-2.007, 4.013, -2.838], [-2.007, 8.027, -2.838], [-6.02, 4.013, -2.838], [-6.02, 8.027, -2.838], [-4.013, 8.027, -1.419], [0.0, 0.0, -1.419], [0.0, 4.013, -1.419], [0.0, 8.027, -1.419], [-4.013, 4.013, -1.419], [-4.013, 10.033, 0.0], [0.0, 2.007, 0.0], [0.0, 6.02, 0.0], [0.0, 10.033, 0.0], [-4.013, 6.02, 0.0], [-2.007, 6.02, 1.419], [-2.007, 10.033, 1.419], [-6.02, 6.02, 1.419], [2.007, 6.02, 1.419], [-2.007, 2.007, 1.419], [-2.007, 8.027, 2.838], [-6.02, 4.013, 2.838], [-6.02, 8.027, 2.838], [2.007, 8.027, 2.838], [-2.007, 4.013, 2.838], [0.0, 4.013, 4.257], [0.0, 8.027, 4.257], [-4.013, 4.013, 4.257], [-4.013, 8.027, 4.257], [0.0, 0.0, 4.257], [-0.003, 5.999, 5.704], [0.05, 10.044, 5.689], [-4.083, 6.023, 5.675], [-4.033, 10.028, 5.654], [-0.015, 2.021, 5.721], [-2.002, 10.1, 7.022], [-2.085, 5.881, 7.071], [2.037, 5.834, 7.117], [-6.046, 6.188, 7.172], [-1.994, 2.119, 7.206], [2.021, 7.926, 8.326], [-2.062, 7.934, 8.343], [-5.832, 4.194, 8.527], [-1.909, 4.202, 8.916], [1.828, 4.01, 8.911], [0.007, 7.765, 9.814], [-1.623, 10.022, 9.902], [-7.987, 4.103, 9.866], [-3.967, 7.957, 10.107], [-2.252, 1.811, 10.348], [-0.062, 5.273, 10.419], [-3.906, 3.974, 10.688], [0.463, 2.468, 10.979], [-2.57, 6.125, 11.364], [-3.842, 10.174, 11.399], [-4.896, 5.681, 12.726], [-0.313, 7.122, 12.704], [1.966, 5.221, 12.804], [-1.658, 3.952, 12.829], [3.5, 8.348, 12.912], [-1.507, 10.814, 12.991], [-3.148, 8.2, 13.062], [1.015, 9.538, 13.331], [0.772, 2.768, 13.538], [-2.459, 6.09, 14.221], [-3.838, 10.228, 14.386], [1.544, 7.477, 14.482], [-1.053, 8.852, 14.492], [-5.2, 7.507, 14.505], [0.178, 4.826, 14.546], [-6.484, 4.789, 14.562], [-3.735, 3.478, 14.569], [-1.148, 2.142, 14.74], [-0.502, 6.832, 16.088], [-4.445, 5.511, 16.095], [2.216, 5.495, 16.129], [-1.817, 4.205, 16.173], [-1.801, 10.827, 16.183], [-3.138, 8.175, 16.176], [3.558, 8.11, 16.201], [0.869, 9.488, 16.242], [0.883, 2.813, 16.331], [-6.468, 4.802, 17.766], [-3.814, 3.505, 17.758], [-1.138, 2.144, 17.771], [-3.804, 10.156, 17.804], [-1.151, 8.824, 17.775], [1.536, 7.476, 17.772], [-5.124, 7.503, 17.774], [-2.478, 6.181, 17.786], [0.196, 4.849, 17.772], [-1.8, 10.842, 19.398], [0.875, 9.509, 19.364], [3.554, 8.165, 19.386], [-3.145, 8.166, 19.385], [-0.471, 6.833, 19.356], [2.211, 5.487, 19.348], [-4.48, 5.491, 19.363], [-1.805, 4.157, 19.363], [0.874, 2.811, 19.44], [-6.479, 4.82, 20.978], [-3.812, 3.5, 20.974], [-1.119, 2.15, 20.962], [-3.793, 10.204, 20.996], [-1.138, 8.859, 20.978], [1.558, 7.514, 20.978], [-5.164, 7.462, 20.986], [-2.494, 6.141, 20.986], [0.19, 4.802, 20.98]]}, "structure_relaxed_in_r2scan": {"lattice_angstrom": [[4.013, 8.027, 0.0], [-8.027, 4.013, 0.0], [-2.186, -2.112, 38.654]], "species": ["Sc", "Sc", "Sc", "Sc", "Sc", "Sc", "Sc", "Sc", "Sc", "Co", "Co", "Co", "Co", "Co", "Co", "Co", "Co", "Co", "Ge", "Ge", "Ge", "Sc", "Sc", "Sc", "Sc", "Sc", "Sc", "Ge", "Sc", "Ge", "Ge", "Sc", "Sc", "Ge", "Ge", "Ge", "Ge", "Ge", "Ge", "Ge", "Ge", "Ge", "Ge", "Ge", "Ge", "Ge", "Ge", "Ge", "Ge", "Ge", "Ge", "Ge", "Ge", "Ge", "Ge", "Ge", "Ge", "Ge", "Ge", "Ge", "Ge", "Ge", "Ge", "Ge", "Ge", "Ge", "Ge", "Ge", "Ge", "Ge", "Ge", "Ge", "Ge", "Ge", "Ge", "Ge", "Ge", "Ge", "Ge", "Ge", "Ge", "Ge", "Ge", "Ge", "Ge", "Ge", "Ge", "Ge", "Ge", "Ge", "Ge", "Ge", "Ge", "Ge", "Ge", "Ge", "Ge", "Ge", "Ge", "Ge", "Ge", "Ge", "Ge", "Sc", "Ge", "Ge", "Sc", "Ge", "Ge", "Ge", "Ge", "Ge", "Sc", "Sc", "Sc", "Sc", "Sc", "Sc", "Sc", "Ge", "Ge", "Co", "Co", "Co", "Co", "Co", "Co", "Co", "Co", "Co", "Sc", "Sc", "Sc", "Sc", "Sc", "Sc", "Sc", "Sc", "Sc", "Co", "Co", "Co", "Co", "Co", "Co", "Co", "Co", "Co", "Sc", "Sc", "Sc", "Sc", "Sc", "Sc", "Sc", "Sc", "Sc", "Co", "Co", "Co", "Co", "Co", "Co", "Co", "Co", "Co"], "cartesian_positions_angstrom": [[-3.622, 11.6, -16.189], [-0.942, 3.605, -16.19], [1.702, 8.937, -16.188], [-0.971, 10.271, -16.157], [0.383, 6.262, -16.129], [-6.268, 6.286, -16.098], [-2.309, 7.583, -16.074], [-3.627, 4.951, -16.051], [-4.973, 8.896, -16.017], [-0.314, 1.56, -14.632], [2.389, 6.975, -14.538], [-2.966, 2.875, -14.558], [-5.659, 4.267, -14.485], [-3.045, 9.599, -14.5], [-0.26, 8.303, -14.47], [-1.538, 5.537, -14.397], [1.042, 4.334, -14.286], [-4.308, 6.894, -14.15], [-0.963, 3.476, -13.326], [-3.702, 11.711, -13.255], [0.505, 6.421, -13.151], [-1.277, 10.275, -12.994], [1.84, 9.056, -12.87], [-6.499, 6.157, -12.858], [-2.096, 7.413, -12.835], [-3.467, 4.59, -12.754], [-4.872, 9.278, -12.606], [-4.291, 6.871, -11.312], [-0.002, 4.543, -11.036], [-2.426, 9.361, -10.607], [-4.157, 2.747, -10.614], [-3.858, 11.816, -10.381], [0.046, 7.899, -10.421], [-2.142, 5.996, -10.133], [-1.856, 1.873, -10.053], [2.073, 6.002, -9.965], [-6.283, 6.192, -10.027], [-1.938, 3.953, -8.62], [-5.751, 3.953, -8.776], [-2.146, 7.927, -8.579], [1.992, 4.058, -8.459], [2.047, 7.98, -8.358], [-7.847, 4.016, -7.134], [-0.083, 8.025, -7.105], [-0.004, 4.031, -7.069], [-3.938, 4.038, -7.141], [-4.039, 8.009, -7.044], [-0.005, 10.06, -5.706], [-3.998, 6.002, -5.662], [-4.003, 10.053, -5.686], [-0.003, 2.001, -5.688], [-0.017, 6.026, -5.668], [2.007, 6.02, -4.257], [-2.007, 2.007, -4.257], [-2.007, 6.02, -4.257], [-2.007, 10.033, -4.257], [-6.02, 6.02, -4.257], [2.007, 8.027, -2.838], [-2.007, 4.013, -2.838], [-2.007, 8.027, -2.838], [-6.02, 4.013, -2.838], [-6.02, 8.027, -2.838], [-4.013, 8.027, -1.419], [0.0, 0.0, -1.419], [0.0, 4.013, -1.419], [0.0, 8.027, -1.419], [-4.013, 4.013, -1.419], [-4.013, 10.033, 0.0], [0.0, 2.007, 0.0], [0.0, 6.02, 0.0], [0.0, 10.033, 0.0], [-4.013, 6.02, 0.0], [-2.007, 6.02, 1.419], [-2.007, 10.033, 1.419], [-6.02, 6.02, 1.419], [2.007, 6.02, 1.419], [-2.007, 2.007, 1.419], [-2.007, 8.027, 2.838], [-6.02, 4.013, 2.838], [-6.02, 8.027, 2.838], [2.007, 8.027, 2.838], [-2.007, 4.013, 2.838], [0.0, 4.013, 4.257], [0.0, 8.027, 4.257], [-4.013, 4.013, 4.257], [-4.013, 8.027, 4.257], [0.0, 0.0, 4.257], [0.013, 6.009, 5.695], [0.034, 10.04, 5.691], [-4.073, 6.027, 5.67], [-4.046, 10.028, 5.648], [-0.017, 2.016, 5.706], [-2.028, 10.1, 7.012], [-2.062, 5.905, 7.051], [2.035, 5.841, 7.121], [-6.053, 6.187, 7.15], [-1.993, 2.122, 7.174], [2.05, 7.939, 8.346], [-2.051, 7.956, 8.342], [-5.856, 4.178, 8.495], [-1.898, 4.214, 8.874], [1.843, 4.01, 8.905], [-0.002, 7.82, 9.843], [-1.633, 10.061, 9.927], [-7.97, 4.094, 9.923], [-3.957, 7.947, 10.104], [-2.224, 1.845, 10.261], [-0.064, 5.342, 10.374], [-3.89, 3.962, 10.71], [0.478, 2.463, 10.944], [-2.531, 6.149, 11.333], [-3.857, 10.133, 11.397], [-4.871, 5.667, 12.739], [-0.29, 7.147, 12.717], [1.956, 5.197, 12.85], [-1.65, 3.946, 12.819], [3.457, 8.314, 12.936], [-1.506, 10.806, 13.021], [-3.134, 8.186, 13.096], [1.018, 9.55, 13.287], [0.763, 2.741, 13.502], [-2.45, 6.083, 14.282], [-3.826, 10.212, 14.442], [1.548, 7.467, 14.499], [-1.056, 8.836, 14.506], [-5.2, 7.482, 14.529], [0.18, 4.783, 14.57], [-6.487, 4.782, 14.552], [-3.742, 3.491, 14.55], [-1.143, 2.129, 14.732], [-0.49, 6.818, 16.109], [-4.453, 5.492, 16.12], [2.218, 5.486, 16.143], [-1.819, 4.187, 16.185], [-1.8, 10.822, 16.195], [-3.132, 8.159, 16.184], [3.556, 8.114, 16.216], [0.868, 9.49, 16.23], [0.879, 2.801, 16.321], [-6.469, 4.802, 17.768], [-3.816, 3.491, 17.757], [-1.137, 2.138, 17.768], [-3.802, 10.151, 17.78], [-1.139, 8.821, 17.757], [1.533, 7.48, 17.758], [-5.129, 7.489, 17.758], [-2.478, 6.168, 17.771], [0.199, 4.832, 17.756], [-1.8, 10.838, 19.379], [0.874, 9.501, 19.352], [3.552, 8.158, 19.371], [-3.143, 8.161, 19.364], [-0.469, 6.823, 19.337], [2.209, 5.482, 19.331], [-4.478, 5.484, 19.352], [-1.804, 4.15, 19.351], [0.875, 2.808, 19.417], [-6.476, 4.815, 20.959], [-3.813, 3.491, 20.956], [-1.12, 2.148, 20.955], [-3.798, 10.185, 20.966], [-1.142, 8.846, 20.953], [1.556, 7.498, 20.953], [-5.159, 7.468, 20.967], [-2.491, 6.141, 20.954], [0.202, 4.799, 20.964]]}}, {"contact_face": "(210)", "contact_strains_percent": [4.4, -6.6], "area_angstrom2": 64.4, "formula": "Co24Ge59Sc31", "electron_barrier_eV": 0.36, "hole_barrier_eV": 0.3, "interface_energy_J_per_m2": -0.06, "rough_electron_barriers_at_the_semiconductors_upper_and_lower_faces_from_the_field_in_its_middle_eV": [0.54, 0.17], "depth_of_the_deepest_atom_whose_bonding_differs_from_the_bulks_angstrom": 4.3, "k_mesh": [4, 4, 1], "largest_force_eV_per_angstrom": 0.072, "relaxation_settled": true, "thickest_mixed_layer_angstrom": 3.2, "contact_atoms": 55, "contact_atoms_over_3.6_angstrom_from_the_semiconductors": 22, "structure_from_the_learned_potential": {"lattice_angstrom": [[-8.027, 0.0, 0.0], [-4.013, -8.027, 0.0], [3.727, 2.858, 33.558]], "species": ["Sc", "Sc", "Sc", "Co", "Co", "Co", "Sc", "Sc", "Co", "Sc", "Ge", "Ge", "Sc", "Ge", "Co", "Co", "Ge", "Sc", "Sc", "Ge", "Sc", "Ge", "Ge", "Sc", "Ge", "Ge", "Ge", "Ge", "Ge", "Ge", "Ge", "Ge", "Ge", "Ge", "Ge", "Ge", "Ge", "Ge", "Ge", "Ge", "Ge", "Ge", "Ge", "Ge", "Ge", "Ge", "Ge", "Ge", "Ge", "Ge", "Ge", "Ge", "Ge", "Ge", "Ge", "Ge", "Ge", "Ge", "Ge", "Ge", "Ge", "Ge", "Ge", "Ge", "Ge", "Ge", "Ge", "Ge", "Ge", "Sc", "Ge", "Ge", "Ge", "Sc", "Sc", "Ge", "Ge", "Ge", "Sc", "Sc", "Ge", "Co", "Co", "Co", "Sc", "Sc", "Sc", "Co", "Co", "Co", "Sc", "Sc", "Sc", "Co", "Co", "Co", "Sc", "Sc", "Sc", "Co", "Co", "Co", "Sc", "Sc", "Sc", "Co", "Co", "Co", "Sc", "Sc", "Sc", "Co", "Co", "Co"], "cartesian_positions_angstrom": [[-7.641, -4.778, -14.335], [-9.186, -2.225, -14.284], [-6.331, -7.501, -13.987], [-8.975, -6.521, -13.423], [-2.38, -4.333, -13.488], [-6.908, -1.593, -13.011], [-5.284, -3.651, -12.798], [-3.442, -6.629, -12.781], [-2.709, -2.122, -12.106], [-4.666, -0.404, -11.956], [-0.726, -0.858, -11.852], [-7.274, -6.012, -11.716], [-8.628, -3.654, -11.512], [-3.268, -4.299, -11.277], [-6.327, -7.903, -10.675], [-9.715, -5.98, -10.748], [-6.395, -2.153, -10.658], [-4.638, -6.178, -9.746], [-3.641, -2.066, -9.581], [-10.312, -7.871, -9.594], [-7.888, -6.178, -9.033], [-9.934, -4.221, -8.911], [-6.019, -3.968, -8.775], [-8.339, -1.885, -8.798], [-2.149, -0.058, -8.304], [-3.948, -4.027, -7.261], [-11.855, -7.899, -7.153], [-4.396, -0.076, -7.147], [-7.974, -4.034, -7.073], [-3.995, -5.947, -5.698], [-8.038, -6.088, -5.681], [-8.023, -1.958, -5.681], [-4.022, -2.05, -5.716], [-6.02, -2.007, -4.257], [-2.007, -2.007, -4.257], [-6.02, -6.02, -4.257], [-10.033, -6.02, -4.257], [-6.02, 0.0, -2.838], [-2.007, 0.0, -2.838], [-6.02, -4.013, -2.838], [-10.033, -4.013, -2.838], [-4.013, -4.013, -1.419], [-8.027, -4.013, -1.419], [0.0, 0.0, -1.419], [-4.013, 0.0, -1.419], [-4.013, -2.007, 0.0], [-8.027, -2.007, 0.0], [-4.013, -6.02, 0.0], [-8.027, -6.02, 0.0], [-10.033, -6.02, 1.419], [-6.02, -6.02, 1.419], [-6.02, -2.007, 1.419], [-2.007, -2.007, 1.419], [-10.033, -4.013, 2.838], [-6.02, -4.013, 2.838], [-6.02, 0.0, 2.838], [-2.007, 0.0, 2.838], [-8.027, -8.027, 4.257], [-4.013, -8.027, 4.257], [-4.013, -4.013, 4.257], [-8.027, -4.013, 4.257], [-7.98, -6.067, 5.779], [-4.149, -6.02, 5.679], [-3.992, -1.975, 5.66], [-7.946, -2.01, 5.658], [-1.964, -1.76, 7.028], [-10.128, -6.202, 7.028], [-5.912, -1.961, 7.209], [-6.036, -6.289, 7.428], [-11.883, -8.145, 8.015], [-2.252, -3.948, 8.079], [-6.176, -4.046, 8.519], [-5.605, -0.769, 9.674], [-10.349, -6.138, 9.786], [-2.311, -1.506, 9.795], [-8.556, -3.942, 9.863], [-7.821, -7.169, 10.162], [-3.969, -3.804, 10.02], [-5.423, -5.93, 10.849], [-6.531, -2.876, 11.137], [-0.047, -0.333, 11.245], [-8.096, -5.313, 11.7], [-9.106, -2.497, 11.796], [-6.488, -7.965, 11.915], [-9.405, -7.434, 12.525], [-2.65, -4.647, 12.456], [-3.902, -1.983, 12.426], [-5.322, -4.15, 13.08], [-3.993, -6.806, 13.057], [-6.722, -1.45, 13.182], [-7.963, -3.653, 13.896], [-6.617, -6.286, 13.873], [-1.225, -0.928, 13.914], [-9.359, -5.761, 14.482], [-2.646, -3.087, 14.475], [-3.976, -0.414, 14.495], [-4.008, -5.209, 15.286], [-5.314, -2.544, 15.198], [-10.684, -7.871, 15.298], [-6.628, -4.703, 15.982], [-7.996, -1.991, 15.95], [-5.323, -7.316, 16.009], [-9.36, -4.161, 16.652], [-2.619, -1.481, 16.552], [-7.984, -6.806, 16.588], [-3.971, -3.624, 17.37], [-5.338, -0.936, 17.248], [-10.707, -6.229, 17.319], [-6.701, -3.04, 17.948], [-8.051, -0.358, 18.066], [-5.345, -5.694, 18.279], [-1.285, -2.546, 18.693], [-6.668, -7.829, 18.589], [-8.002, -5.31, 18.725]]}, "structure_relaxed_in_r2scan": {"lattice_angstrom": [[-8.027, 0.0, 0.0], [-4.013, -8.027, 0.0], [3.75, 2.817, 33.579]], "species": ["Sc", "Sc", "Sc", "Co", "Co", "Co", "Sc", "Sc", "Co", "Sc", "Ge", "Ge", "Sc", "Ge", "Co", "Co", "Ge", "Sc", "Sc", "Ge", "Sc", "Ge", "Ge", "Sc", "Ge", "Ge", "Ge", "Ge", "Ge", "Ge", "Ge", "Ge", "Ge", "Ge", "Ge", "Ge", "Ge", "Ge", "Ge", "Ge", "Ge", "Ge", "Ge", "Ge", "Ge", "Ge", "Ge", "Ge", "Ge", "Ge", "Ge", "Ge", "Ge", "Ge", "Ge", "Ge", "Ge", "Ge", "Ge", "Ge", "Ge", "Ge", "Ge", "Ge", "Ge", "Ge", "Ge", "Ge", "Ge", "Sc", "Ge", "Ge", "Ge", "Sc", "Sc", "Ge", "Ge", "Ge", "Sc", "Sc", "Ge", "Co", "Co", "Co", "Sc", "Sc", "Sc", "Co", "Co", "Co", "Sc", "Sc", "Sc", "Co", "Co", "Co", "Sc", "Sc", "Sc", "Co", "Co", "Co", "Sc", "Sc", "Sc", "Co", "Co", "Co", "Sc", "Sc", "Sc", "Co", "Co", "Co"], "cartesian_positions_angstrom": [[-7.72, -4.75, -14.288], [-9.166, -2.177, -14.308], [-6.358, -7.466, -14.03], [-8.991, -6.577, -13.483], [-2.413, -4.292, -13.54], [-6.953, -1.807, -12.855], [-5.319, -3.826, -12.807], [-3.432, -6.637, -12.744], [-2.742, -2.159, -12.195], [-4.629, -0.48, -12.051], [-0.797, -0.83, -11.903], [-7.322, -6.023, -11.755], [-8.647, -3.6, -11.507], [-3.28, -4.329, -11.272], [-6.329, -7.869, -10.642], [-9.678, -5.992, -10.784], [-6.276, -2.226, -10.588], [-4.642, -6.216, -9.71], [-3.499, -2.055, -9.665], [-10.367, -7.889, -9.775], [-7.888, -6.27, -9.067], [-9.889, -4.217, -8.973], [-6.045, -4.02, -8.73], [-8.263, -1.834, -8.777], [-2.137, -0.085, -8.251], [-3.915, -3.997, -7.276], [-11.862, -7.895, -7.09], [-4.419, -0.079, -7.14], [-8.016, -4.024, -7.066], [-4.006, -5.927, -5.681], [-8.031, -6.095, -5.684], [-8.028, -1.947, -5.654], [-4.016, -2.03, -5.707], [-6.02, -2.007, -4.257], [-2.007, -2.007, -4.257], [-6.02, -6.02, -4.257], [-10.033, -6.02, -4.257], [-6.02, 0.0, -2.838], [-2.007, 0.0, -2.838], [-6.02, -4.013, -2.838], [-10.033, -4.013, -2.838], [-4.013, -4.013, -1.419], [-8.027, -4.013, -1.419], [0.0, 0.0, -1.419], [-4.013, 0.0, -1.419], [-4.013, -2.007, 0.0], [-8.027, -2.007, 0.0], [-4.013, -6.02, 0.0], [-8.027, -6.02, 0.0], [-10.033, -6.02, 1.419], [-6.02, -6.02, 1.419], [-6.02, -2.007, 1.419], [-2.007, -2.007, 1.419], [-10.033, -4.013, 2.838], [-6.02, -4.013, 2.838], [-6.02, 0.0, 2.838], [-2.007, 0.0, 2.838], [-8.027, -8.027, 4.257], [-4.013, -8.027, 4.257], [-4.013, -4.013, 4.257], [-8.027, -4.013, 4.257], [-7.96, -6.063, 5.79], [-4.149, -6.01, 5.672], [-3.963, -1.99, 5.643], [-7.932, -2.021, 5.64], [-1.941, -1.792, 7.033], [-10.126, -6.212, 7.022], [-5.883, -1.942, 7.165], [-5.999, -6.27, 7.445], [-11.826, -8.211, 8.012], [-2.261, -3.968, 8.087], [-6.185, -4.006, 8.516], [-5.499, -0.697, 9.694], [-10.42, -6.156, 9.812], [-2.388, -1.394, 9.788], [-8.626, -3.918, 9.93], [-7.829, -7.036, 10.208], [-3.954, -3.776, 10.001], [-5.432, -5.874, 10.892], [-6.544, -2.806, 11.116], [-0.088, -0.287, 11.252], [-8.117, -5.224, 11.757], [-9.121, -2.458, 11.794], [-6.519, -7.933, 11.938], [-9.431, -7.404, 12.519], [-2.669, -4.607, 12.445], [-3.918, -1.956, 12.418], [-5.361, -4.127, 13.086], [-4.009, -6.78, 13.089], [-6.736, -1.44, 13.185], [-7.975, -3.62, 13.883], [-6.645, -6.265, 13.876], [-1.26, -0.918, 13.919], [-9.373, -5.743, 14.5], [-2.65, -3.068, 14.51], [-3.992, -0.403, 14.52], [-4.016, -5.202, 15.268], [-5.319, -2.535, 15.193], [-10.7, -7.872, 15.296], [-6.643, -4.692, 15.979], [-8.001, -1.989, 15.965], [-5.338, -7.322, 16.003], [-9.362, -4.158, 16.659], [-2.634, -1.479, 16.602], [-7.997, -6.811, 16.599], [-3.998, -3.629, 17.364], [-5.339, -0.945, 17.263], [-10.699, -6.237, 17.313], [-6.707, -3.05, 17.962], [-8.051, -0.345, 18.112], [-5.36, -5.721, 18.23], [-1.273, -2.558, 18.703], [-6.689, -7.839, 18.621], [-7.991, -5.284, 18.756]]}}, {"contact_face": "(100)", "contact_strains_percent": [1.1, 1.1], "area_angstrom2": 80.5, "formula": "Co31Ge79Sc41", "electron_barrier_eV": 0.37, "hole_barrier_eV": 0.28, "interface_energy_J_per_m2": 0.19, "rough_electron_barriers_at_the_semiconductors_upper_and_lower_faces_from_the_field_in_its_middle_eV": [0.5, 0.24], "depth_of_the_deepest_atom_whose_bonding_differs_from_the_bulks_angstrom": 4.5, "k_mesh": [4, 4, 1], "largest_force_eV_per_angstrom": 0.075, "relaxation_settled": true, "thickest_mixed_layer_angstrom": 3.7, "contact_atoms": 72, "contact_atoms_over_3.6_angstrom_from_the_semiconductors": 31, "structure_from_the_learned_potential": {"lattice_angstrom": [[4.013, 8.027, 0.0], [-8.027, 4.013, 0.0], [-3.753, -0.769, 36.147]], "species": ["Sc", "Sc", "Sc", "Sc", "Sc", "Sc", "Sc", "Sc", "Co", "Ge", "Co", "Co", "Ge", "Co", "Co", "Sc", "Ge", "Co", "Ge", "Sc", "Ge", "Sc", "Co", "Sc", "Sc", "Sc", "Ge", "Ge", "Ge", "Ge", "Sc", "Ge", "Ge", "Ge", "Ge", "Ge", "Ge", "Ge", "Ge", "Ge", "Ge", "Ge", "Ge", "Ge", "Ge", "Ge", "Ge", "Ge", "Ge", "Ge", "Ge", "Ge", "Ge", "Ge", "Ge", "Ge", "Ge", "Ge", "Ge", "Ge", "Ge", "Ge", "Ge", "Ge", "Ge", "Ge", "Ge", "Ge", "Ge", "Ge", "Ge", "Ge", "Ge", "Ge", "Ge", "Ge", "Ge", "Ge", "Ge", "Ge", "Ge", "Ge", "Ge", "Ge", "Ge", "Ge", "Ge", "Ge", "Ge", "Ge", "Ge", "Ge", "Sc", "Ge", "Ge", "Sc", "Ge", "Ge", "Ge", "Ge", "Ge", "Ge", "Ge", "Sc", "Sc", "Sc", "Sc", "Sc", "Sc", "Sc", "Sc", "Co", "Co", "Co", "Co", "Co", "Co", "Co", "Co", "Sc", "Sc", "Sc", "Sc", "Sc", "Sc", "Sc", "Sc", "Co", "Co", "Co", "Co", "Co", "Co", "Co", "Co", "Sc", "Sc", "Sc", "Sc", "Sc", "Sc", "Sc", "Sc", "Co", "Co", "Co", "Co", "Co", "Co", "Co", "Co"], "cartesian_positions_angstrom": [[-0.22, 2.332, -14.068], [0.79, 9.323, -13.915], [1.799, 6.292, -13.927], [-4.179, 4.259, -13.878], [-2.15, 8.364, -13.903], [-3.206, 11.203, -13.843], [-5.17, 7.34, -13.764], [-1.19, 5.391, -13.643], [-0.124, 7.479, -12.291], [-6.523, 5.283, -12.266], [-3.018, 6.804, -12.108], [-4.254, 9.408, -12.056], [-1.908, 3.145, -11.98], [0.532, 3.516, -11.818], [0.11, 9.964, -11.576], [2.716, 8.291, -11.632], [1.399, 5.794, -11.251], [-2.329, 11.226, -11.091], [-1.946, 8.82, -11.182], [-4.128, 4.569, -10.966], [-5.055, 7.43, -10.953], [-1.233, 5.888, -10.435], [0.559, 7.863, -9.926], [-4.0, 10.185, -9.536], [0.567, 2.452, -9.696], [-0.372, 10.056, -9.112], [-6.059, 4.2, -8.803], [2.355, 8.956, -9.034], [-2.199, 3.837, -8.688], [-2.111, 7.985, -8.575], [-4.108, 6.208, -8.565], [2.026, 4.517, -8.491], [3.955, 8.153, -7.25], [0.121, 7.824, -7.471], [-0.126, 4.035, -7.19], [-4.081, 3.929, -6.971], [-4.112, 8.193, -6.868], [0.005, 9.825, -5.75], [-4.021, 6.02, -5.609], [-4.009, 10.24, -5.634], [0.017, 2.048, -5.712], [-0.003, 6.026, -5.751], [2.007, 6.02, -4.257], [-2.007, 2.007, -4.257], [-2.007, 6.02, -4.257], [-2.007, 10.033, -4.257], [-6.02, 6.02, -4.257], [2.007, 8.027, -2.838], [-2.007, 4.013, -2.838], [-2.007, 8.027, -2.838], [-6.02, 4.013, -2.838], [-6.02, 8.027, -2.838], [-4.013, 8.027, -1.419], [0.0, 0.0, -1.419], [0.0, 4.013, -1.419], [0.0, 8.027, -1.419], [-4.013, 4.013, -1.419], [-4.013, 10.033, 0.0], [0.0, 2.007, 0.0], [0.0, 6.02, 0.0], [0.0, 10.033, 0.0], [-4.013, 6.02, 0.0], [-2.007, 6.02, 1.419], [-2.007, 10.033, 1.419], [-6.02, 6.02, 1.419], [2.007, 6.02, 1.419], [-2.007, 2.007, 1.419], [-2.007, 8.027, 2.838], [-6.02, 4.013, 2.838], [-6.02, 8.027, 2.838], [2.007, 8.027, 2.838], [-2.007, 4.013, 2.838], [0.0, 4.013, 4.257], [0.0, 8.027, 4.257], [-4.013, 4.013, 4.257], [-4.013, 8.027, 4.257], [0.0, 0.0, 4.257], [-0.022, 6.022, 5.736], [0.022, 9.999, 5.648], [-3.98, 6.058, 5.648], [-4.056, 10.032, 5.719], [-0.019, 2.003, 5.692], [-5.987, 6.058, 7.03], [-1.97, 9.951, 7.058], [-2.047, 2.056, 7.153], [1.96, 5.977, 7.213], [-2.053, 5.998, 7.196], [-5.422, 3.999, 8.28], [2.124, 8.092, 8.62], [-2.863, 4.034, 8.572], [1.632, 3.926, 8.583], [-1.899, 7.986, 8.647], [-0.662, 2.796, 9.84], [-7.568, 4.076, 9.744], [-4.197, 8.021, 9.702], [-1.773, 10.108, 10.386], [1.649, 8.591, 11.059], [-3.148, 3.31, 11.17], [0.169, 4.801, 11.434], [-4.597, 9.973, 11.152], [-0.914, 7.547, 11.485], [-4.074, 6.308, 11.455], [-6.793, 5.633, 11.583], [-1.973, 5.467, 13.038], [-1.036, 2.53, 13.074], [1.248, 6.637, 13.089], [-2.956, 8.593, 13.098], [-5.948, 7.706, 13.126], [-3.892, 11.6, 13.116], [-4.909, 4.397, 13.153], [0.026, 9.535, 13.204], [-3.963, 6.55, 14.495], [-6.952, 5.589, 14.493], [-0.93, 7.52, 14.524], [0.046, 4.56, 14.501], [-4.903, 9.581, 14.662], [-1.949, 10.542, 14.65], [-2.932, 3.501, 14.658], [2.109, 8.584, 14.676], [-1.939, 5.547, 16.123], [-5.948, 7.552, 16.155], [-2.932, 8.541, 16.164], [-0.913, 2.548, 16.178], [1.075, 6.545, 16.164], [-4.947, 4.55, 16.205], [-3.93, 11.584, 16.175], [0.075, 9.552, 16.184], [-3.947, 6.544, 17.7], [-2.933, 3.54, 17.69], [0.075, 4.538, 17.684], [-6.94, 5.558, 17.712], [-1.932, 10.568, 17.699], [-0.931, 7.539, 17.676], [2.086, 8.559, 17.706], [-4.94, 9.556, 17.676], [-4.94, 4.552, 19.308], [0.076, 9.562, 19.164], [-0.928, 2.528, 19.272], [-3.937, 11.578, 19.221], [-2.931, 8.556, 19.209], [-1.93, 5.541, 19.186], [1.076, 6.554, 19.234], [-5.948, 7.556, 19.211], [-3.943, 6.544, 20.78], [-2.926, 3.547, 20.751], [0.063, 4.521, 20.775], [-6.944, 5.55, 20.846], [-1.961, 10.606, 20.749], [-0.932, 7.517, 20.753], [2.107, 8.519, 20.828], [-4.933, 9.591, 20.687]]}, "structure_relaxed_in_r2scan": {"lattice_angstrom": [[4.013, 8.027, 0.0], [-8.027, 4.013, 0.0], [-3.733, -0.755, 36.119]], "species": ["Sc", "Sc", "Sc", "Sc", "Sc", "Sc", "Sc", "Sc", "Co", "Ge", "Co", "Co", "Ge", "Co", "Co", "Sc", "Ge", "Co", "Ge", "Sc", "Ge", "Sc", "Co", "Sc", "Sc", "Sc", "Ge", "Ge", "Ge", "Ge", "Sc", "Ge", "Ge", "Ge", "Ge", "Ge", "Ge", "Ge", "Ge", "Ge", "Ge", "Ge", "Ge", "Ge", "Ge", "Ge", "Ge", "Ge", "Ge", "Ge", "Ge", "Ge", "Ge", "Ge", "Ge", "Ge", "Ge", "Ge", "Ge", "Ge", "Ge", "Ge", "Ge", "Ge", "Ge", "Ge", "Ge", "Ge", "Ge", "Ge", "Ge", "Ge", "Ge", "Ge", "Ge", "Ge", "Ge", "Ge", "Ge", "Ge", "Ge", "Ge", "Ge", "Ge", "Ge", "Ge", "Ge", "Ge", "Ge", "Ge", "Ge", "Ge", "Sc", "Ge", "Ge", "Sc", "Ge", "Ge", "Ge", "Ge", "Ge", "Ge", "Ge", "Sc", "Sc", "Sc", "Sc", "Sc", "Sc", "Sc", "Sc", "Co", "Co", "Co", "Co", "Co", "Co", "Co", "Co", "Sc", "Sc", "Sc", "Sc", "Sc", "Sc", "Sc", "Sc", "Co", "Co", "Co", "Co", "Co", "Co", "Co", "Co", "Sc", "Sc", "Sc", "Sc", "Sc", "Sc", "Sc", "Sc", "Co", "Co", "Co", "Co", "Co", "Co", "Co", "Co"], "cartesian_positions_angstrom": [[-0.253, 2.304, -14.063], [0.762, 9.343, -13.881], [1.783, 6.27, -13.881], [-4.191, 4.267, -13.884], [-2.164, 8.356, -13.894], [-3.196, 11.207, -13.836], [-5.194, 7.305, -13.786], [-1.196, 5.358, -13.69], [-0.142, 7.442, -12.28], [-6.584, 5.28, -12.247], [-3.0, 6.726, -12.165], [-4.278, 9.323, -12.067], [-1.872, 3.161, -11.951], [0.617, 3.607, -11.866], [0.144, 9.973, -11.506], [2.734, 8.297, -11.645], [1.446, 5.818, -11.146], [-2.294, 11.191, -11.103], [-1.913, 8.797, -11.174], [-4.147, 4.592, -11.006], [-5.032, 7.375, -10.966], [-1.23, 5.866, -10.462], [0.547, 7.904, -10.004], [-3.996, 10.116, -9.518], [0.537, 2.602, -9.741], [-0.451, 10.108, -9.038], [-6.152, 4.268, -8.921], [2.275, 9.121, -9.073], [-2.143, 3.811, -8.658], [-2.137, 7.962, -8.589], [-4.165, 6.186, -8.538], [2.013, 4.555, -8.415], [3.905, 8.134, -7.297], [0.115, 7.816, -7.52], [-0.094, 4.043, -7.122], [-4.093, 3.94, -6.955], [-4.115, 8.172, -6.855], [0.0, 9.823, -5.749], [-4.016, 6.003, -5.575], [-4.011, 10.233, -5.625], [0.018, 2.005, -5.714], [-0.007, 6.06, -5.737], [2.007, 6.02, -4.257], [-2.007, 2.007, -4.257], [-2.007, 6.02, -4.257], [-2.007, 10.033, -4.257], [-6.02, 6.02, -4.257], [2.007, 8.027, -2.838], [-2.007, 4.013, -2.838], [-2.007, 8.027, -2.838], [-6.02, 4.013, -2.838], [-6.02, 8.027, -2.838], [-4.013, 8.027, -1.419], [0.0, 0.0, -1.419], [0.0, 4.013, -1.419], [0.0, 8.027, -1.419], [-4.013, 4.013, -1.419], [-4.013, 10.033, 0.0], [0.0, 2.007, 0.0], [0.0, 6.02, 0.0], [0.0, 10.033, 0.0], [-4.013, 6.02, 0.0], [-2.007, 6.02, 1.419], [-2.007, 10.033, 1.419], [-6.02, 6.02, 1.419], [2.007, 6.02, 1.419], [-2.007, 2.007, 1.419], [-2.007, 8.027, 2.838], [-6.02, 4.013, 2.838], [-6.02, 8.027, 2.838], [2.007, 8.027, 2.838], [-2.007, 4.013, 2.838], [0.0, 4.013, 4.257], [0.0, 8.027, 4.257], [-4.013, 4.013, 4.257], [-4.013, 8.027, 4.257], [0.0, 0.0, 4.257], [-0.014, 6.026, 5.736], [0.017, 10.0, 5.658], [-3.98, 6.048, 5.631], [-4.049, 10.032, 5.718], [-0.014, 1.999, 5.672], [-5.979, 6.038, 7.001], [-1.973, 9.954, 7.069], [-2.026, 2.067, 7.148], [1.973, 5.954, 7.209], [-2.06, 6.02, 7.186], [-5.414, 4.003, 8.281], [2.122, 8.094, 8.62], [-2.895, 4.056, 8.538], [1.593, 3.889, 8.561], [-1.934, 7.993, 8.665], [-0.711, 2.801, 9.832], [-7.584, 4.106, 9.708], [-4.255, 8.028, 9.711], [-1.883, 10.174, 10.39], [1.748, 8.54, 11.077], [-3.138, 3.505, 11.172], [0.165, 4.835, 11.303], [-4.717, 9.895, 11.267], [-0.976, 7.563, 11.41], [-3.923, 6.357, 11.479], [-6.812, 5.632, 11.489], [-1.914, 5.522, 13.105], [-1.025, 2.545, 13.064], [1.179, 6.637, 13.08], [-2.922, 8.61, 13.107], [-5.975, 7.658, 13.08], [-3.899, 11.619, 13.083], [-4.93, 4.444, 13.136], [0.037, 9.557, 13.107], [-3.964, 6.562, 14.542], [-6.965, 5.591, 14.538], [-0.922, 7.542, 14.562], [0.072, 4.564, 14.554], [-4.927, 9.575, 14.604], [-1.941, 10.559, 14.621], [-2.942, 3.529, 14.624], [2.091, 8.596, 14.647], [-1.938, 5.551, 16.139], [-5.95, 7.561, 16.124], [-2.938, 8.556, 16.141], [-0.926, 2.552, 16.145], [1.08, 6.555, 16.135], [-4.95, 4.554, 16.168], [-3.935, 11.584, 16.134], [0.07, 9.564, 16.13], [-3.946, 6.55, 17.675], [-2.938, 3.547, 17.67], [0.073, 4.545, 17.667], [-6.946, 5.563, 17.678], [-1.937, 10.573, 17.666], [-0.93, 7.544, 17.657], [2.083, 8.561, 17.672], [-4.941, 9.566, 17.652], [-4.941, 4.551, 19.262], [0.075, 9.562, 19.134], [-0.93, 2.533, 19.234], [-3.939, 11.586, 19.188], [-2.931, 8.557, 19.192], [-1.934, 5.54, 19.196], [1.074, 6.554, 19.205], [-5.948, 7.559, 19.189], [-3.934, 6.552, 20.765], [-2.93, 3.539, 20.726], [0.068, 4.532, 20.754], [-6.938, 5.563, 20.792], [-1.961, 10.605, 20.691], [-0.946, 7.515, 20.736], [2.096, 8.524, 20.761], [-4.932, 9.596, 20.656]]}}], "notes_on_the_results": {"notes": ["at electron barriers under 0.28 eV the Fermi level is inside r²SCAN's own conduction band, whose electrons may hold the barrier up", "in all of its cells the two crystals have mixed, so the interface isn't abrupt: the barrier there is that of the mixed layer found, and not of the contact's own crystal and face, and the interface energy includes the heat of that reaction, as far as this thin cell and short search let it go", "the search could add or remove atoms at the chemical potentials given, as if from a reservoir, and the interface energy includes what that gained; had the two crystals been their only source, with pure elements left over, the same cells would give 0.29 J/m², or less if those elements reacted in turn"]}, "run_times": ["structure search with the learned potential PET-MAD, 4 runs (114 to 166 atoms): 705 to 787 s each on 16 vCPUs (AMD EPYC).", "r²SCAN relaxation in our DFT code, 4 runs (114 to 166 atoms): 305 to 412 s each on 16 vCPUs (Intel Xeon).", "r²SCAN single point in our DFT code (166 atoms): 897 s on 60 vCPUs (Intel Xeon).", "r²SCAN single point in our DFT code, 2 runs (151 to 166 atoms): 147 to 371 s each on 60 vCPUs (AMD EPYC).", "r²SCAN single point in our DFT code (114 atoms): 173 s on 16 vCPUs (Intel Xeon)."]}